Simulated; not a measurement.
{"formula": "C12H14Cl2O4", "space_group": "C2/c", "property": "relaxed structure and formation energy", "method": {"name": "r²SCAN+rVV10", "program": "dft", "known_error": "On molecular and organic crystals with hydrogen in our tests, none with a Hubbard U, it put 14 formation energies 0.1 eV per atom below their measured enthalpies, and made volumes 5% too small, on average. Its competing phases and elements may have used any of our builds. Put on one zero, their energies agreed within 0.13 meV per atom in nine of ten, but about one magnetic run in fifty ended in another state."}, "notes": ["The hull is built from a list of measured and predicted phases of these elements, in the same method. Most of those were relaxed by a learned potential and then loosely by DFT, which in a few left the potential's cell as it was.", "The formation energy leaves out zero-point energy, which matters with so much hydrogen.", "The cohesive energy is relative to free atoms, and not to free molecules.", "An organic compound can lie far above the hull and still keep, since its bonds change only over high barriers.", "The groups are judged by their atoms' distances, and leave out bonds to metals.", "A label such as C1 counts that element's sites, in the structure's order.", "The formation energy is relative to graphite, H₂ molecules, O₂ molecules and Cl₂ molecules.", "Our list of phases has no other structure of this formula, so none was compared."], "caution": "Some of these results are doubtful; see the notes after them.", "structure": {"cell": {"a": 9.629, "b": 14.853, "c": 9.802, "beta": 112.91}, "sites": [["C", "8f", 0.0036, 0.0953, 0.4741], ["C", "8f", 0.0877, 0.0591, 0.9494], ["C", "8f", 0.0983, 0.0305, 0.4288], ["C", "8f", 0.1228, 0.3771, 0.4214], ["C", "8f", 0.1236, 0.3574, 0.6759], ["C", "8f", 0.2167, 0.3613, 0.5834], ["H", "8f", 0.0423, 0.3222, 0.3802], ["H", "8f", 0.0602, 0.4402, 0.407], ["H", "8f", 0.0445, 0.3014, 0.6379], ["H", "8f", 0.0593, 0.4196, 0.6635], ["H", "8f", 0.191, 0.3799, 0.3548], ["H", "8f", 0.1939, 0.3472, 0.7926], ["H", "8f", 0.2126, 0.1982, 0.3993], ["O", "8f", 0, 0.1747, 0.4415], ["O", "8f", 0.1816, 0.0603, 0.3581], ["Cl", "8f", 0.1898, 0.1354, 0.8949]], "relaxed_in": "r²SCAN+rVV10", "before_relaxation": {"source": "a measured one from the Crystallography Open Database", "space_group": "C2/c", "cell": {"a": 10.286, "b": 15.034, "c": 9.621, "beta": 109.02}, "sites": [["C", "8f", 0.0086, 0.0935, 0.4759], ["C", "8f", 0.0842, 0.058, 0.9504], ["C", "8f", 0.0968, 0.0296, 0.4308], ["C", "8f", 0.1346, 0.3916, 0.4256], ["C", "8f", 0.1424, 0.3595, 0.6825], ["C", "8f", 0.2213, 0.3702, 0.5788], ["H", "8f", 0.0748, 0.3424, 0.385], ["H", "8f", 0.0804, 0.4436, 0.426], ["H", "8f", 0.0827, 0.3089, 0.6541], ["H", "8f", 0.0885, 0.412, 0.6802], ["H", "8f", 0.1925, 0.4027, 0.3669], ["H", "8f", 0.2051, 0.3508, 0.7802], ["H", "8f", 0.2285, 0.1851, 0.4223], ["O", "8f", 0.0109, 0.1728, 0.4491], ["O", "8f", 0.1789, 0.0591, 0.3567], ["Cl", "8f", 0.1802, 0.134, 0.8926]]}}, "values": {"formation_energy_eV_per_atom": -0.28, "energy_above_hull_meV_per_atom": 267, "cohesive_energy_eV_per_atom": 4.63, "band_gap_eV": 1.6, "gap_is_direct": true, "least_direct_gap_eV": 1.6, "density_g_per_cm3": 1.51, "volume_Å3_per_atom": 10.09, "magnetic_order": "none", "covalent_groups_of_non_metals_per_formula_unit": {"C12H14Cl2O4": 1}, "dimensions_of_bonding": 0, "is_polar": false, "nearest_neighbours_Å": {"C–H": 1.09, "C–O": 1.22, "C–C": 1.36, "C–Cl": 1.72}, "neighbours": {"C1 and C3": "1 O at 1.22 to 1.32 Å and 2 C at 1.36 to 1.51 Å", "C2": "2 C at 1.36 and 1.46 Å (122° apart) and 1 Cl at 1.72 Å", "C4 and C5": "3 H at 1.09 Å and 1 C at 1.50 to 1.51 Å", "C6": "1 H at 1.09 Å, 1 O at 1.48 Å and 2 C at 1.50 and 1.51 Å", "H1, H2, H3, H4, H5, H6 and H7": "1 C at 1.09 Å", "O1": "1 C at 1.22 Å", "O2": "2 C at 1.32 and 1.48 Å (120° apart)", "Cl": "1 C at 1.72 Å"}, "lowest_mixture_of_other_formulas": [{"formula": "(H3O)Cl·2H2O", "space_group": "Cc", "share_of_atoms": 0.344, "formation_energy_eV_per_atom": -1.036, "structure_is_from": "the Materials Project"}, {"formula": "C", "share_of_atoms": 0.344}, {"formula": "CH4", "space_group": "I-43m", "share_of_atoms": 0.156, "formation_energy_eV_per_atom": -0.258, "structure_is_from": "the Materials Project"}, {"formula": "(H3O)Cl", "space_group": "R3m", "share_of_atoms": 0.156, "formation_energy_eV_per_atom": -0.969, "structure_is_from": "the Materials Project"}], "energy_above_that_mixture_meV_per_atom": 267}, "measured": ["Measured at an unlisted temperature: a = 10.286 Å, b = 15.034 Å, c = 9.621 Å and β = 109.02° (Li et al., Acta Crystallographica E, 2012; COD 2236744). The relaxed volume is 8.2% smaller. In the measured cell, the relaxed fractional coordinates put every atom but H within 0.25 Å of its measured place, and every H within 0.45 Å. A measured place of H is often rough, above all where it was found with X-rays, which hardly see H and put it too near the atom that it is bonded to."], "notes_on_the_results": {"notes": ["DFT reaches this structure both by itself and after a learned potential has taken the relaxation's first steps. No distortion of lower symmetry was looked for, except any that an order of spins or orbitals brings, so the crystal may be unstable against one.", "Its volume ends 8% smaller and its cell's a ends 6% shorter than in the measured structure from which it began. The calculation leaves out thermal and zero-point expansion.", "The strongest bonds, judged by their lengths, form separate C₁₂H₁₄O₄Cl₂ groups, and the shortest contact between those is H–O at 2.35 Å. Between atoms other than H it is C–O at 3.08 Å.", "No moments survive from a start with parallel spins.", "The band gap is direct, at the zone-boundary point k = (0.5, 0.5, 0). The valence bands are as high at a point near k = (0.5, 0, 0.09), to within 0.01 eV. The conduction bands are as low at Γ, to within 0.01 eV. Here k is in the reciprocal axes of the conventional cell.", "In our tests on crystals of molecules, so narrow a gap in r²SCAN+rVV10 was typically 25 to 40% narrower than HSE06's, which may itself be too narrow."]}, "run_times": {"relaxation_and_ground_state": ["The learned potential PET-MAD, first guess at the structure, which DFT may not use (64 atoms): 34 s on 4 vCPUs (Intel Xeon).", "r²SCAN+rVV10 single point, 2 runs (64 atoms, 16 k-points, spin-polarised): 16 to 17 s each on 16 vCPUs (AMD EPYC).", "r²SCAN+rVV10 relaxation, 5 runs (64 atoms): from 10 s (16 k-points, 3 steps) to 29 s (16 k-points, 17 steps) on 16 vCPUs (AMD EPYC), summing to 89 s.", "r²SCAN+rVV10 single point with band energies, 2 runs (64 atoms, 3×3×3 k-mesh): 18 s (bands at 44 k-points) and 22 s (bands at 57 k-points) on 16 vCPUs (AMD EPYC).", "Together these used 45 vCPU-minutes."]}}